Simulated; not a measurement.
{"formula": "LiMg3(PO4)(P2O7)", "space_group": "Pnma", "property": "electric field gradients and quadrupole couplings", "method": {"name": "r²SCAN", "program": "dft", "known_error": "In our tests on 74 crystals, 83 quadrupole couplings of various elements lay typically 10% from the measured ones, and within 25% four times in five, though small ones can be far off."}, "notes": ["The gradients are for atoms at rest. Vzz is the tensor's principal value of largest size. A coupling is the size of eQVzz/h, for the isotope's tabulated quadrupole moment Q (Stone, IAEA, INDC(NDS)-0833, 2021). A site's number counts its element's sites in the structure's order.", "The remaining notes are on the crystal's structure and ground state.", "The gap in r²SCAN is typically 20 to 30% too narrow, by our tests."], "caution": "Some of these results are doubtful; see the notes after them.", "values": {"sites": {"Li": {"Vzz_1e21_V_per_m2": 0.161, "asymmetry": 0.31, "isotope": "7Li", "quadrupole_coupling_size_MHz": 0.156, "highest_NQR_line_MHz": 0.079}, "Mg1": {"Vzz_1e21_V_per_m2": -1.66, "asymmetry": 0.77, "Vzz_axis": "at 13° to its shortest bond (to O)", "isotope": "25Mg", "quadrupole_coupling_size_MHz": 8.01, "highest_NQR_line_MHz": 2.2}, "Mg2": {"Vzz_1e21_V_per_m2": -1.09, "asymmetry": 0.81, "Vzz_axis": "at 15° to its shortest bond (to O)", "isotope": "25Mg", "quadrupole_coupling_size_MHz": 5.23, "highest_NQR_line_MHz": 1.43}, "P1": {"Vzz_1e21_V_per_m2": 0.87, "asymmetry": 0.72}, "P2": {"Vzz_1e21_V_per_m2": 5.69, "asymmetry": 0.31}, "O1": {"Vzz_1e21_V_per_m2": 8.34, "asymmetry": 0.24, "isotope": "17O", "quadrupole_coupling_size_MHz": 5.17, "highest_NQR_line_MHz": 1.53}, "O2": {"Vzz_1e21_V_per_m2": 14.1, "asymmetry": 0.31, "isotope": "17O", "quadrupole_coupling_size_MHz": 8.75, "highest_NQR_line_MHz": 2.58}, "O3": {"Vzz_1e21_V_per_m2": 7.29, "asymmetry": 0.07, "isotope": "17O", "quadrupole_coupling_size_MHz": 4.51, "highest_NQR_line_MHz": 1.35}, "O4": {"Vzz_1e21_V_per_m2": 8.37, "asymmetry": 0.23, "isotope": "17O", "quadrupole_coupling_size_MHz": 5.18, "highest_NQR_line_MHz": 1.54}, "O5": {"Vzz_1e21_V_per_m2": 9.29, "asymmetry": 0.45, "isotope": "17O", "quadrupole_coupling_size_MHz": 5.75, "highest_NQR_line_MHz": 1.66}, "O6": {"Vzz_1e21_V_per_m2": 9.45, "asymmetry": 0.16, "isotope": "17O", "quadrupole_coupling_size_MHz": 5.85, "highest_NQR_line_MHz": 1.74}, "O7": {"Vzz_1e21_V_per_m2": 9.16, "asymmetry": 0.42, "isotope": "17O", "quadrupole_coupling_size_MHz": 5.67, "highest_NQR_line_MHz": 1.65}}}, "structure": {"cell": {"a": 9.057, "b": 10.596, "c": 8.279}, "sites": [["Li", "4c", 0.1882, 0.25, 0.0233], ["Mg", "4a", 0, 0, 0], ["Mg", "8d", 0.0445, 0.0904, 0.3591], ["P", "4c", 0.3507, 0.25, 0.289], ["P", "8d", 0.2124, 0.1087, 0.7136], ["O", "4c", 0.1819, 0.25, 0.3083], ["O", "4c", 0.2607, 0.25, 0.6618], ["O", "4c", 0.391, 0.25, 0.1064], ["O", "8d", 0.076, 0.6319, 0.8563], ["O", "8d", 0.0997, 0.063, 0.5889], ["O", "8d", 0.1508, 0.1156, 0.8827], ["O", "8d", 0.1482, 0.5291, 0.2007]], "relaxed_in": "r²SCAN", "starting_structure": "a measured one from the Crystallography Open Database"}, "ground_state": {"method": "r²SCAN", "program": "dft", "energy_above_hull_meV_per_atom": 0, "magnetic_order": "none"}, "notes_on_the_results": {"notes": ["Where the asymmetry is near 1, Vzz's sign and axis say little."]}, "run_times": {"this_property": ["r²SCAN single point with electric field gradients (72 atoms, 54 k-points): 27 s on 16 vCPUs (AMD EPYC)."]}}